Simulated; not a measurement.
{"formula": "ZrCoCu", "space_group": "Cmcm", "property": "electric field gradients and quadrupole couplings", "method": {"name": "r²SCAN", "program": "dft", "known_error": "In our tests on 74 crystals, 83 quadrupole couplings of various elements lay typically 10% from the measured ones, and within 25% four times in five, though small ones can be far off."}, "notes": ["The gradients are for atoms at rest. Vzz is the tensor's principal value of largest size. A coupling is the size of eQVzz/h, for the isotope's tabulated quadrupole moment Q (Stone, IAEA, INDC(NDS)-0833, 2021).", "The remaining notes are on the crystal's structure and ground state.", "r²SCAN puts the magnetic metals Cr, Fe and Co too low in energy beside many of their compounds, so one that has been made can seem unstable, most of all where that element is among its competing phases."], "caution": "Some of these results are doubtful; see the notes after them.", "values": {"sites": {"Zr": {"Vzz_1e21_V_per_m2": 3.79, "asymmetry": 0.31, "isotope": "91Zr", "quadrupole_coupling_size_MHz": 16.1, "highest_NQR_line_MHz": 4.74}, "Co": {"Vzz_1e21_V_per_m2": -1.62, "asymmetry": 0.5, "isotope": "59Co", "quadrupole_coupling_size_MHz": 16.5, "highest_NQR_line_MHz": 3.44}, "Cu": {"Vzz_1e21_V_per_m2": 4.46, "asymmetry": 0.1, "Vzz_axis": "at 59° to its shortest bond (to Cu)", "isotope": "63Cu", "quadrupole_coupling_size_MHz": 23.7, "highest_NQR_line_MHz": 11.9}}}, "structure": {"cell": {"a": 3.949, "b": 8.858, "c": 4.962}, "sites": [["Zr", "4c", 0, 0.2953, 0.25], ["Co", "4c", 0, 0.5969, 0.25], ["Cu", "4a", 0, 0, 0]], "relaxed_in": "r²SCAN", "starting_structure": "a calculated one from the Alexandria database"}, "ground_state": {"method": "r²SCAN", "program": "dft", "energy_above_hull_meV_per_atom": 90, "magnetic_order": "none"}, "notes_on_the_results": {"notes": ["Among the atoms of Cu, Vzz lies along 2 different directions.", "By Löwdin's projections, Cu's d orbitals hold 9.69 electrons, and dxy + dx²−y² − (dxz + dyz)/2 − dz² is −0.03, with z along the axis of Vzz. These counts move charge from anions to cations, so they compare only between sites with like neighbours, and to about 0.03 electron. A positive imbalance makes Vzz more positive, but uneven p orbitals, which aren't counted, often outweigh it.", "At Zr and Co, a coarser mesh of k-points may change the gradient by up to a quarter, or by 0.04 × 10²¹ V/m² where it is small."]}, "run_times": {"this_property": ["r²SCAN single point with electric field gradients (6 atoms, 4,992 k-points): 24 s on 16 vCPUs (AMD EPYC).", "r²SCAN single point with electric field gradients (6 atoms, 2,058 k-points): 41 s on 4 vCPUs (AMD EPYC).", "r²SCAN single point (6 atoms, 1,120 k-points): 33 s on 4 vCPUs (AMD EPYC).", "Together these used 11 vCPU-minutes."]}}